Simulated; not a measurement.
{"formula": "MgTe", "space_group": "P4/m", "property": "Bader charges", "method": {"name": "r²SCAN+rVV10, with Bader's analysis of the density", "program": "our DFT code", "known_error": "In our tests on over 100 crystals, our DFT code's and VASP's mean charges of an element differed by 0.01 e in the median, and by about 0.3 e at most, in perchlorates, where our DFT code's match a calculation with all the electrons."}, "notes": ["A Bader charge is not an oxidation state: in a salt it's usually smaller, and in an alloy it also counts how the atoms share the space.", "Our own script averages the atoms' charges, and gives any maximum of the density on a bond between two like atoms of a non-metal or metalloid to those atoms.", "The values leave out spin–orbit coupling.", "The remaining notes are on the crystal's structure and ground state.", "The gap in r²SCAN+rVV10 is typically 20 to 30% too narrow, by our tests.", "With spin–orbit coupling a gap in r²SCAN+rVV10 is usually too narrow, so it needn't be nearer the real one than the gap without."], "caution": "The crystal's structure or ground state is in some doubt; see the notes after the results.", "structure": {"cell": {"a": 12.214, "c": 4.595}, "sites": [["Mg", "4j", 0.0726, 0.3822, 0], ["Mg", "4k", 0.1261, 0.7146, 0.5], ["Te", "4j", 0.1635, 0.5908, 0], ["Te", "4k", 0.1021, 0.2581, 0.5]], "relaxed_in": "r²SCAN+rVV10", "starting_structure": "a calculated one from the Alexandria database"}, "values": {"mean_charges_e": {"Mg": 1.61, "Te": -1.61}, "mean_basin_volumes_Å3": {"Mg": 7.6, "Te": 61.1}}, "ground_state": {"method": "r²SCAN+rVV10", "program": "our DFT code", "energy_above_hull_meV_per_atom": 120, "magnetic_order": "none"}, "notes_on_the_results": {"notes": ["The basins leave out 20% of the cell, where the density is under 0.001 electrons per bohr³.", "The remaining notes are on the crystal's structure and ground state.", "The crystal lies 120 meV per atom above another structure of this formula, a measured one (COD 1538744) in space group P6_3mc."]}, "run_times": {"this_property": ["Our DFT code, r²SCAN+rVV10 single point with Bader charges (16 atoms, 72 k-points): 17 s on 16 vCPUs (Intel Xeon)."]}}